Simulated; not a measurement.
{"formula": "Sr3As4S9", "space_group": "Pna2_1", "property": "relaxed structure and formation energy", "method": {"name": "r²SCAN", "program": "dft", "known_error": "On compounds other than oxides and halides in our tests, it missed measured formation enthalpies by 0.06 eV per atom and volumes by 1.6% on average. Its competing phases and elements may have used any of our builds. Put on one zero, their energies agreed within 0.13 meV per atom in nine of ten, but about one magnetic run in fifty ended in another state."}, "notes": ["A learned potential took the relaxation's first steps, and DFT finished it. No distortion of lower symmetry was looked for, except any that an order of spins or orbitals brings, so the crystal may be unstable against one.", "The hull is built from a list of measured and predicted phases of these elements, in the same method. Most of those were relaxed by a learned potential and then loosely by DFT, which in a few left the potential's cell as it was.", "A label such as Sr1 counts that element's sites, in the structure's order.", "Our list of phases has no other structure of this formula, so none was compared.", "The gap in r²SCAN is typically 20 to 30% too narrow, by our tests."], "structure": {"cell": {"a": 15.735, "b": 24.022, "c": 4.174}, "sites": [["Sr", "4a", 0.0562, 0.2302, 0], ["Sr", "4a", 0.1275, 0.0479, 0.0187], ["Sr", "4a", 0.1729, 0.6748, 0.5047], ["As", "4a", 0.0334, 0.3812, 0.4273], ["As", "4a", 0.0917, 0.8939, 0.9057], ["As", "4a", 0.1528, 0.5215, 0.9249], ["As", "4a", 0.2387, 0.3227, 0.4261], ["S", "4a", 0.0431, 0.1363, 0.4814], ["S", "4a", 0.0391, 0.7014, -0.0018], ["S", "4a", 0.0504, 0.5757, 0.5653], ["S", "4a", 0.0656, 0.9606, 0.5505], ["S", "4a", 0.1346, 0.3474, 0.0601], ["S", "4a", 0.1466, 0.8172, 0.5839], ["S", "4a", 0.2064, 0.2316, 0.4857], ["S", "4a", 0.2166, 0.4738, 0.5551], ["S", "4a", 0.2461, 0.5942, 0.0016]], "relaxed_in": "r²SCAN", "before_relaxation": {"source": "a guess, made by putting other elements into another crystal's structure, and relaxing or resizing it with learned potentials", "space_group": "Pna2_1", "cell": {"a": 15.866, "b": 23.829, "c": 4.177}, "sites": [["Sr", "4a", 0.0539, 0.2305, 0], ["Sr", "4a", 0.1253, 0.0497, 0.0223], ["Sr", "4a", 0.1774, 0.6774, 0.507], ["As", "4a", 0.0268, 0.3808, 0.4294], ["As", "4a", 0.0927, 0.8952, 0.9157], ["As", "4a", 0.1578, 0.5222, 0.93], ["As", "4a", 0.2338, 0.3245, 0.4299], ["S", "4a", 0.0402, 0.1372, 0.488], ["S", "4a", 0.043, 0.7029, 0.0013], ["S", "4a", 0.0569, 0.5769, 0.5697], ["S", "4a", 0.0656, 0.9612, 0.556], ["S", "4a", 0.1293, 0.3488, 0.0663], ["S", "4a", 0.1535, 0.8181, 0.5877], ["S", "4a", 0.2021, 0.2328, 0.4952], ["S", "4a", 0.2222, 0.4747, 0.5588], ["S", "4a", 0.2494, 0.596, 0.0077]]}}, "values": {"formation_energy_eV_per_atom": -1.046, "energy_above_hull_meV_per_atom": 5, "cohesive_energy_eV_per_atom": 3.76, "band_gap_eV": 1.68, "gap_is_direct": false, "least_direct_gap_eV": 1.96, "density_g_per_cm3": 3.58, "volume_Å3_per_atom": 24.65, "magnetic_order": "none", "dimensions_of_bonding": 3, "is_polar": true, "nearest_neighbours_Å": {"As–S": 2.17, "Sr–S": 3.01}, "neighbours": {"Sr1, Sr2 and Sr3": "8 S at 3.01 to 3.46 Å", "As1, As2 and As4": "3 S at 2.22 to 2.44 Å [AsS₃ trigonal pyramid]", "As3": "3 S (1 at 2.17, 1 at 2.30 and 1 at 2.56 Å)", "S1, S2, S7 and S9": "1 As at 2.26 to 2.31 Å and 4 Sr at 3.01 to 3.36 Å", "S3": "2 As at 2.26 and 2.56 Å (102° apart) and 1 Sr at 3.07 Å", "S4": "1 As at 2.22 Å and 3 Sr (1 at 3.03, 1 at 3.05 and 1 at 3.21 Å)", "S5": "2 As at 2.32 and 2.35 Å (98° apart) and 1 Sr at 3.09 Å", "S6": "2 As at 2.31 and 2.44 Å (84° apart) and 2 Sr at 3.41 and 3.46 Å", "S8": "1 As at 2.17 Å and 1 Sr at 3.03 Å"}, "lowest_mixture_of_other_formulas": [{"formula": "Sr2As2S5", "space_group": "Pca2_1", "share_of_atoms": 0.844, "formation_energy_eV_per_atom": -1.214, "structure_is_by_analogy": true}, {"formula": "As2S3", "space_group": "P2_1/c", "share_of_atoms": 0.156, "formation_energy_eV_per_atom": -0.168, "structure_is_from": "the Materials Project"}], "energy_above_that_mixture_meV_per_atom": 5}, "notes_on_the_results": {"notes": ["Through their 8 S, Sr1 and Sr3 each share faces with 3 Sr, edges with 2 Sr and 3 As, and corners with 6 Sr and 4 As. Through its 8 S, Sr2 shares faces with 2 Sr, edges with 4 Sr and 2 As, and corners with 4 Sr and 4 As. Through its 3 S, each As shares edges with 2 Sr, and corners with 2 to 5 Sr and 1 to 2 As (As–S–As 84 to 102°).", "The formation energy is relative to fcc Sr (ferromagnetic in r²SCAN, unlike the real metal; the moments lower that metal by about 8 meV per Sr atom), black As (not its usual form) and orthorhombic S₈.", "The relaxed crystal is itself among the listed phases, one built by analogy with a form of Sr₃Sb₄S₉.", "No moments survive from a start with parallel spins.", "The band gap is indirect, from a point near k = (0, 0, 0.46) to Γ. The least direct gap lies at Γ. Here k is in the reciprocal axes of the conventional cell."]}, "run_times": {"relaxation_and_ground_state": ["The learned potential PET-MAD, first guess at the structure, which DFT may not use (64 atoms): 19 s on 4 vCPUs (AMD EPYC).", "r²SCAN single point, 2 runs (64 atoms): 28 s (8 k-points, spin-polarised) and 94 s (28 k-points) on 16 vCPUs.", "r²SCAN relaxation (64 atoms, 8 k-points, 7 steps): 28 s on 16 vCPUs (AMD EPYC).", "r²SCAN single point with band energies, 3 runs (64 atoms, 8 k-points): from 62 s (bands at 7 k-points) to 1.9 min (bands at 20 k-points) on 16 vCPUs (Intel Xeon), summing to 4.8 min.", "Together these used 2.0 vCPU-hours."]}}